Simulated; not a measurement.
{"formula": "NdEr3S6", "space_group": "P2_1/m", "property": "point defect", "of": {"defect": "Nd vacancy"}, "method": {"name": "r²SCAN supercell at one k-point, searched from several starting structures in PBEsol, corrected for its size, and set against HSE06's band edges", "program": "VASP 6.6.1, with our DFT code for the band edges and the permittivity, and pydefect 0.10.1 for the correction"}, "notes": ["Charges from +1 to −3 were calculated, in a supercell of 60 atoms whose images lie 11.0 Å apart. There, at one mean-value k-point, away from Γ, VASP relaxed 46 defect structures with PBEsol, and then, with r²SCAN, the best at each charge that the defect held. A relaxation stops, often at its first step in the second functional, once it is predicted to gain under 4 meV more in the first or 8 meV in the second, and that gain is counted. One that runs out of steps may have up to 50 meV left. The size correction (after Kumagai and Oba) uses a static permittivity of 14.3 to 16.9 by axis.", "At a charge of −1 or above, the vacancy's holes can bond the anions around it in many ways. So further starting structures brought those anions together, or moved one towards the empty site. The most promising new structures, if any, were also relaxed in r²SCAN, and count where it finds them clearly lower. A still lower one isn't ruled out.", "Only the nearest neighbours are listed, so longer bonds may be left out.", "The remaining notes are on the crystal's structure and ground state.", "Nd and Er are calculated as trivalent, with their 4f electrons held in the core, so those moments and levels are left out. Their PAW files are pslibrary's, regenerated with an added f projector that was set by agreement with VASP.", "The gap in r²SCAN is typically 20 to 30% too narrow, by our tests."], "caution": "Some of these results are doubtful; see the notes after them.", "structure": {"cell": {"a": 10.992, "b": 3.952, "c": 11.262, "beta": 108.85}, "sites": [["Nd", "2e", 0.0492, 0.25, 0.1952], ["Er", "2e", 0.1614, 0.25, 0.5868], ["Er", "2e", 0.4412, 0.25, 0.3328], ["Er", "2e", 0.6801, 0.25, 0.0019], ["S", "2e", 0.1186, 0.25, 0.9635], ["S", "2e", 0.3944, 0.25, 0.5584], ["S", "2e", 0.4777, 0.25, 0.1117], ["S", "2e", 0.7343, 0.25, 0.7719], ["S", "2e", 0.8027, 0.25, 0.2513], ["S", "2e", 0.9182, 0.25, 0.5932]], "relaxed_in": "r²SCAN", "starting_structure": "a calculated one from the Materials Project"}, "values": {"host_band_gap_eV": 1.8, "stable_charges": [1, -1, -3], "further_charges_may_be_stable": true, "transition_levels": [{"charges": "+1/-1", "above_valence_band_eV": 0.61, "below_conduction_band_eV": 1.19}, {"charges": "-1/-3", "above_valence_band_eV": 0.95, "below_conduction_band_eV": 0.85}], "formation_energy_with_fermi_level_at_valence_band_top_eV": {"+1": 1.7, "-1": 2.92, "-3": 4.82}, "formation_energy_with_fermi_level_in_mid_gap_eV": 2.02, "growth_for_these_energies": {"favours_the_defect": "most", "chemical_potentials_from_elements_at_0_K_eV": {"Nd": -6.14}, "in_equilibrium_with": ["elemental S", "solid Er₂S₃ (structure by analogy)"]}, "opposite_growth": {"chemical_potentials_from_elements_at_0_K_eV": {"Nd": -3.08}, "in_equilibrium_with": ["solid Nd₄Er₁₁S₂₂ from the Materials Project"], "adds_to_formation_energy_eV": 3.06}}, "ground_state": {"method": "r²SCAN", "program": "our DFT code", "energy_above_hull_meV_per_atom": 0, "magnetic_order_without_4f_moments": "none"}, "notes_on_the_results": {"notes": ["Aligned by the mean electrostatic potential, HSE06's valence-band top lies 0.36 eV below r²SCAN's, and its conduction-band bottom 0.11 eV above r²SCAN's, whose gap is 1.33 eV with the supercell's settings. The 4f electrons of Nd and Er are held in the core, so any band edge, level or trapping that they would bring is left out. Unless it is said below, a deep level stays put while those edges move, so its depth changes by that edge's shift.", "The level (+1/−1) is where those two charges cross, but the charge 0 may be stable between them, since its hole might trap itself in so polar a crystal, and no distortion that would trap it was calculated. The charge of +1 may not be stable at all, since the state at a charge of 0 may lie lower. The level (−1/−3) takes more than one electron at once (negative U), and there the charge −2 lies 0.10 eV higher with its hole self-trapped (and its self-interaction taken out).", "At a charge of −3, its 8 nearest S (at first 2.89 to 3.03 Å away) move about 0.1 Å outwards. At a charge of −1, its 8 nearest S (at first 2.89 to 3.03 Å away) move by up to 0.2 Å outwards and 0.7 Å inwards, and two S have formed a bond of 2.10 Å. At a charge of +1, one S atom nearby moves 2.3 Å towards the site, and then has 2 S at 2.09 to 2.14 Å.", "The following capture's numbers are only for information, and aren't settled, since one of its two states is never stable. At a charge of −2 the defect can capture an electron from the conduction-band bottom, which frees 0.95 eV. The atoms then move, by 3.4 amu^½ Å in mass-weighted distance, and give 0.63 eV to phonons, so the emission peaks at 0.32 eV. Of that relaxation, 0.18 eV is the correction for the cell's size, mostly for the ions' polarisation beyond it. The motion and its forces are only those within the cell. By the forces that set off that motion, the phonons' mean energy is 28 meV, and so the Huang–Rhys factor is 22. That makes the band 0.31 eV wide at half its height in the cold, and 0.45 eV at 300 K. The two states' parabolas cross 0.04 eV up, which is the classical barrier to capture without light. Any error in HSE06's gap passes into these energies. This capture is at the level (−2/−3), 0.85 eV above the valence-band top and 0.95 eV below the conduction-band bottom. That isn't among the levels above, since the state at a charge of −2 misses being stable by 0.10 eV where it comes nearest. In that state the hole traps itself. 49% of its orbital is on one S, with 18% on another S nearby. The first S's 3 bonds to Er, of 2.56 to 2.65 Å, lengthen by between 0.05 and 0.14 Å. The S moves 0.25 Å relative to those neighbours.", "These further numbers aren't settled. A state at a charge of 0 isn't counted, since this method can't put a further, loosely held hole on the same footing as the trapped first one. If it is counted, then by r²SCAN's own states, at +1, 0, −1, −2 and −3, without the trapped one, the metastable (0/−1) lies 0.08 eV above the valence-band top.", "With the Fermi level at the valence-band top, the formation energy is 3.98 eV at a charge of −2. By these runs that charge is never stable.", "With the Fermi level less than 0.19 eV below the conduction-band bottom its energy is below zero, so it would form until it had pushed the Fermi level back."], "on_the_method": {"known_error": "This sort of defect wasn't checked systematically, but donors' levels deeper than 0.1 eV were 0.4 eV from measured ones on average, and anion vacancies' 0.6 eV; formation energies were 0.5 eV off for Schottky and Frenkel pairs, nearly all in halides, and a like calculation of neutral oxygen vacancies was 0.8 eV off."}}, "run_times": {"this_property": ["Our DFT code, r²SCAN single point (20 atoms, 24 k-points): 19 s on 4 vCPUs (Intel Xeon).", "Our DFT code, HSE06 single point (20 atoms, 48 k-points): 1.9 min on 32 vCPUs (AMD EPYC).", "Our DFT code, r²SCAN single point with band energies (20 atoms, 48 k-points, bands at 4 k-points): 24 s on 4 vCPUs (Intel Xeon).", "Our DFT code, r²SCAN DFPT Γ-point phonons, permittivity and Born charges with their ground state (20 atoms, 48 k-points, 336-point k-mesh for the field's response in a reduced basis): 34 min on 16 vCPUs (Intel Xeon).", "pydefect, finite-size charge corrections, 56 runs: 2 to 6 s each on 4 vCPUs (AMD EPYC), summing to 2.6 min.", "Its runs, timed or not, include those on the perfect crystal, and any on an element, but not those behind its hull of competing phases."]}}